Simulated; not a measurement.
{"molecule": "InH2(AsH3)", "what": "The cross section and rate for the ionisation of (arsine)dihydridoindium by electrons, with its polarisability, in the gas", "formula": "H5AsIn", "ligands": {"AsH3": "arsine"}, "about": "Each species is calculated as one molecule in vacuum, in its lowest form found. Molecules are chosen to fill series, and some have never been made.", "series": ["The ions of MH2(AsH3), in the gas", "The ions of In(AsH3)X2, in the gas", "The ions of InH2L (L neutral), in the gas", "The ions of InHₙ(AsH3), in the gas"], "method": {"structure": "The lowest form found of the neutral, a doublet, from starts that the learned potential OrbMol-v2 proposed. It was relaxed in ωB97X-D3(BJ), in PySCF.", "cross_section": "The binary-encounter-Bethe (BEB) model of Kim and Rudd (Phys. Rev. A 50, 3954), a formula with no fitted constant, on the binding and kinetic energies of Hartree–Fock orbitals from PySCF 2.15.1. Those are in def2-TZVP. The level with the largest share (99%) of the orbital that ωB97X-D3(BJ)'s ion lacks is moved to ωB97M-V's vertical ionisation energy, as is any that lies above that, and the others keep Hartree–Fock's energies, which are often too deep. The rates depend strongly on those levels, so they're rougher than the peak. It's the total over all the ions that a collision gives, but leaves out excitation followed by autoionisation. Orbitals of like energies are listed together. Atoms beyond Ne have that basis uncontracted, and SBKJC core potentials, after Huo and Kim (Chem. Phys. Lett. 319, 576). Ionisation from those cores is left out.", "on_G₀W₀'s_levels": "The same sum, on ωB97X-D3(BJ)'s orbitals in that basis, with their binding energies from PySCF's G₀W₀ (density-fitted, by analytic continuation), and with no level moved. Each estimates a band of the photoelectron spectrum, without spin–orbit coupling, though beyond about 20 eV a real band often breaks up into satellites. Levels that DFT puts deeper than 40 eV only keep DFT's energies, and are marked so. A level's make-up is Löwdin's, in the free atoms' orbitals. Each spin has levels of its own, which only roughly stand for the ion's multiplets.", "dipole_and_polarisability": "ωB97M-V without its VV10 term, in PySCF, with all electrons in x2c-TZVPPall and diffuse functions. The polarisability is the electronic part alone, from the dipole in small static fields."}, "checks_against_measurements": ["On 13 measured peak cross sections of main-group molecules (etchants, CO2 and halides of Si, Ga, Ge and Sn), BEB on Hartree–Fock's levels is off by a mean of 1.54 Å² (20.6%), and it misses the limits that were set beforehand (20% in values, 50% in their differences, and 85% of those with the right sign). Its mean signed error is -9.8%, and its largest is 3.71 Å². Its differences between related molecules are 38% off, and 10 of the 11 that are clearly not zero have the right sign. On those 13, BEB on G₀W₀'s levels is off by 22.7%, and misses the limits too. On 7 more (alcohols, oxides of nitrogen and C2H2), which are too few to judge, the two are off by 12.5% and 20.6%, or 16.1% and 19.5% with a rough value for SiMe4.", "The rates, and the cross sections away from the peak, aren't checked.", "On 240 measured photoelectron bands up to 20 eV, of 50 small closed-shell molecules with no metal (matched in order), G₀W₀ is off by a mean of 0.24 eV (1.6%) and at most 1.0 eV, which passes the limit of 3% that was set beforehand. On 58 measured first bands of closed shells, many with heavy atoms, G₀W₀ is off by a mean of 0.15 eV (1.3%) and at most 0.5 eV, which passes the limit of 3% that was set beforehand. Radicals' aren't checked.", "On 16 measured polarisabilities (of hydrides, halides, three metallocenes and OsO4), ωB97M-V is off by a mean of 0.31 Å³ (3.6%), which passes the limit of 6% that was set beforehand, as do its trends. It had no case like this one, so this counts as unchecked."], "vertical_ionisation_energy_eV": {"ωB97M-V": 6.71, "PBE0-D3(BJ)": 6.73, "r²SCAN-D4": 6.83, "B2GP-PLYP-D3(BJ)": 6.7, "CCSD(T)": 6.7}, "Hartree–Fock_orbitals_[binding_eV,kinetic_eV,electrons]": [[6.9, 14.4, 1, "moved to the ionisation energy"], [10.2, 17.5, 1], [10.8, 17.4, 2], [11.2, 17.2, 1], [14.2, 14.0, 1], [14.8, 14.9, 4], [15.1, 13.8, 1], [24.1, 11.2, 2], [27.2, 121.6, 10], [96.7, 89.6, 6], [144.0, 59.7, 2]], "BEB_cross_section_Å²": {"8 eV": 0.359, "10 eV": 0.871, "12 eV": 1.65, "15 eV": 3.02, "20 eV": 5.52, "30 eV": 8.35, "50 eV": 10.3, "70 eV": 10.3, "100 eV": 9.7, "200 eV": 7.44, "500 eV": 4.34, "1000 eV": 2.64}, "its_peak": {"eV": 61, "Å²": 10.4}, "BEB_rate_coefficient_for_Maxwellian_electrons_m³_per_s": {"kT = 2 eV": {"value": 1.1e-15, "with_the_methods'_highest_and_lowest_ionisation_energies": [1e-15, 1.1e-15]}, "kT = 3 eV": {"value": 5.3e-15, "with_the_methods'_highest_and_lowest_ionisation_energies": [5e-15, 5.3e-15]}, "kT = 5 eV": {"value": 2.3e-14, "with_the_methods'_highest_and_lowest_ionisation_energies": [2.3e-14, 2.3e-14]}, "kT = 10 eV": {"value": 9.3e-14, "with_the_methods'_highest_and_lowest_ionisation_energies": [9.1e-14, 9.3e-14]}}, "on_G₀W₀'s_levels": {"G₀W₀_levels_[binding_eV,kinetic_eV,electrons,make-up]": [[6.8, 15.6, 1, "57% In 5p"], [9.8, 18.2, 1, "65% H 1s, 30% In 5p"], [10.2, 18.5, 1, "67% H 1s, 28% In 5p"], [10.6, 18.1, 1, "45% As 4p, 28% H 1s"], [10.8, 18.0, 1, "47% As 4p, 27% H 1s"], [13.8, 14.9, 2, "41% H 1s, 34% As 4p"], [14.1, 14.8, 1, "47% In 5s, 31% H 1s"], [14.1, 15.0, 3, "51% H 1s, 45% As 4p"], [21.7, 16.6, 2, "56% As 4s, 32% H 1s"], [23.7, 119.0, 10, "98% In 4d"], [84.4, 89.9, 6, "100% In 4p", "DFT's"], [127.6, 60.5, 2, "99% In 4s", "DFT's"]], "BEB_cross_section_Å²": {"8 eV": 0.313, "10 eV": 0.819, "12 eV": 1.74, "15 eV": 3.31, "20 eV": 5.94, "30 eV": 9.09, "50 eV": 11.1, "70 eV": 11.2, "100 eV": 10.5, "200 eV": 8.05, "500 eV": 4.7, "1000 eV": 2.86}, "its_peak": {"eV": 60, "Å²": 11.3}, "BEB_rate_coefficient_for_Maxwellian_electrons_m³_per_s": {"kT = 2 eV": 1.1e-15, "kT = 3 eV": 5.4e-15, "kT = 5 eV": 2.5e-14, "kT = 10 eV": 1e-13}, "agreement": "Its first level, at 6.79 eV, is 1% above ωB97M-V's vertical ionisation energy. Its peak is 8% above that on Hartree–Fock's levels, and its rate at kT = 3 eV is 3% above theirs."}, "in_ωB97M-V": {"dipole_moment_D": 3.15, "mean_polarisability_Å³": 13.5}, "atoms_in_ωB97X-D3(BJ)_Å": "In 0.000 0.000 0.000; H 0.001 -1.004 1.425; H -0.016 1.739 0.121; As 2.760 -0.204 -0.466; H 3.860 0.252 0.461; H 3.294 0.452 -1.711; H 3.310 -1.578 -0.734", "run_times": ["ωB97X-D3(BJ) relaxations of a neutral species, with its vibrations, and its single points in four functionals and with spin–orbit coupling, and its ions at that structure, its Hartree–Fock orbitals and its dipole in small fields, in PySCF (7 atoms): 389 s on 4 vCPUs (Intel Xeon).", "ωB97X-D3(BJ) single points of a neutral and its cation, with the neutral's Hartree–Fock orbitals and G0W0 levels, in PySCF (7 atoms): 58 s on 4 vCPUs (AMD EPYC)."]}